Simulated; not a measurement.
{"film": "amorphous Ga–Sn oxide (Ga:Sn = 1:1)", "defect": "one added H", "series": "Added H atoms in amorphous Ga–Sn oxide (Ga:Sn = 1:1), from site to site", "method": "Plane-wave PAW DFT in our DFT code, at the one k-point (¼, ¼, ¼) and at the film's own fixed lattice. r²SCAN found the structures, with the middle of a smooth cutoff at 330 eV in the searches and then at 540 eV. HSE06, DD-PBE0 and HISS are single points at those structures, at 510 eV. DD-PBE0 has 1/ε∞ = 0.279 of exact exchange, by the film's calculated ε∞, and HISS is a double range-separated hybrid. An even number of electrons was relaxed without spin, and then tested for a lower magnetic state in r²SCAN, but in the hybrids only at saddles with a narrow gap. \"HSE06, relaxed\" is no single point, but has each structure converged again in HSE06. At each charge DFT relaxed starting structures about the site, and for a full shell that stayed there a learned potential proposed more. The lowest form at the site was taken, which needn't be the lowest in the cell. Where hops were searched, it then settled, step by step, into any lower minimum that it reaches with its electrons kept, either over less than 0.2 eV or, if that minimum is no hop away, by a way no higher than its lowest hop. Values are for the settled form unless they say otherwise. H was searched throughout one sphere, of radius 3.5 Å about an O, so its forms lie at different places. At +1 it's a hydroxyl. At −1 it was searched as H⁻ on metal, and separately as a hydroxyl beside two electrons that metals trap within 4.2 Å of the H, and a level takes the lower of those in each method unless it says otherwise. That second search mostly began by drawing two metals together as the O between them made way, or by making room for a lone pair on any Sn, Sb or Ge. It had no learned potential, hops or settling, so how fast its form arises is unknown, and charge 0 wasn't started from it. A hop moves an O or H by over 1.5 Å to another site, or changes what an H is bonded to. It keeps any trapped electrons at every minimum and saddle on its way, and in r²SCAN has a barrier back of at least 0.15 eV. Its barrier is r²SCAN's highest saddle over the start, with no zero-point energy or correction for images. Where it has several, those within 0.1 eV of that one were tested too, and some lower ones, as where its prefactor is large. Its rate adds the waiting time over any of them that lengthens the wait by a quarter or more in some method. An untested one may still be the slowest. A rate is along that one way, and counts no time in any minimum but the start. A hop's end may fall further. A single hop may be undone, so these aren't the activation energies of diffusion. Climbing-image nudged elastic bands (NEBs) ran towards the likeliest neighbouring minima. A saddle was sought at each hump, and any that converged was relaxed down both sides, until saddles, or NEBs with no hump, joined the two ends, or a few rounds had run. The lowest hops found are given, with each sort of end in turn. Rates are from harmonic transition-state theory with quantum modes and no thermal expansion, times Skodje and Truhlar's tunnelling factor for a parabolic barrier. A prefactor is one saddle's rate divided by exp(−barrier/kT), so it includes the zero-point energy, which the barrier leaves out. Every method's rate has r²SCAN's prefactor, in which any other mode within 15 cm⁻¹ of zero counts as 15. The modes are the whole cell's, at the lower cutoff. Structures and charges are r²SCAN's. A metal counts as bonded to O and to H within 2.35 and 2.2 Å for Ga and 2.6 and 2.35 Å for Sn. A bond to O is broken or made if it passes that by 0.15 Å on both sides. Coordinates are in Å from the O, the vacant site, the H or the middle of two H.", "film's_making": "The film is modelled by 6 cubic and periodic cells of 154 atoms, with no surface and no hydrogen of their own. They're fully oxidised (Ga at +3, Sn at +4), so no cation dopes them, and they have no carriers. A learned potential cooled each from a melt, at 30 K/ps from 1,900 to 700 K, at no pressure. Its cations began mixed at random, and cells so small can't show whether they would separate. r²SCAN relaxed the cells to zero pressure, though a cube keeps a shear stress, mostly of 1 to 2 GPa, and aged them: it put a vacancy (neutral, and +2) or a proton at each O, or a hydride beside each metal atom, relaxed, undid that and relaxed again, and kept forms that were over 0.04 eV lower with no O–O or metal–metal bond. A wider search can still find lower ones. A sputtered or ALD film isn't made so, and its structure may differ.", "known_errors": "A random sample of defects was repeated, across some tens of amorphous oxides of In or Sn with various other cations. At the same structures, 55 r²SCAN barriers differed in VASP by 0.04 eV (root mean square; 5% of their mean). Against the RPA at the same structures, 227 barriers differed by 14% of their mean in r²SCAN, 8% in HSE06, 7% in DD-PBE0 and 18% in HISS (root mean squares). On average r²SCAN's were 7% lower, and HISS's 7% higher. The following tests are of the same methods in amorphous In–Ga–Zn oxides, and not in this film. At 34 sites r²SCAN's search was repeated with twice the effort and another seed. Of their 50 lowest barriers, 37 stayed within 0.05 eV. The rest moved by a median of 24%, and three several-fold, mostly as the defect began in another form. At the full cutoff and with opposite finite differences, 12 hops' r²SCAN prefactors moved by 0.08 of a decade (root mean square; 20%), but the harmonic approximation itself wasn't tested. Converged again in cells eight times as large, in r²SCAN at the lower cutoff, 61 barriers moved by 0.10 eV (root mean square; 12% of their mean), and most where the defect rearranges the film widely. Nine more had saddles whose filled level lay over r²SCAN's conduction edge or within 0.3 eV of it, and at least four of those ionised. Even with their electrons kept at the defect, the nine fell by 25% on average (17% in HSE06 at those structures), and two by over 75%. ", "lab_check": "Nothing that this method gives for defects in this film has been checked against measurements. Against six measured amorphous oxides with Sn or Mg, HSE06's gaps were on average 31% too narrow, and HISS's and DD-PBE0's 12 and 15% off (root mean squares). What follows is of the same method in oxides of In, Ga and Zn alone. We found no measurement of single hops in a film, or of H⁻'s, so only H⁺'s long-range diffusion was tested. For H⁺ in crystalline In₂O₃, HSE06's diffusivity at 450 °C was 6 times the measured one, within our bar of 30 times, but its activation energy was 44% (0.21 eV) too high, which misses our bar of 25%. In amorphous InGaZnO₄, HSE06's diffusivity (a geometric mean of eight cells) was off from four measured ones by a factor of 12 (from the logarithms' root mean square), within the bar of 30, being about 12 times too low at 100 °C and 19 times too high at 400. Its activation energy was 54% (0.44 eV) over the slope through those four, which misses the bar of 25%, and the other methods' were 46 to 68% over. The search was widened after the first comparison, in which HSE06 had a factor of 14 and 61%. The four are from one study, by way of a later paper's figure, of films rich in H whose ratio we took to be 1:1:1, and don't lie on one line: deuterium's slope up to 200 °C is 0.89 eV, and H's from 300 °C is 1.29. In crystalline ZnO, where we set no bar as measured slopes disagree, HSE06's diffusivity at 300 °C was about 85 times two measured ones, which traps may lower. Models of films' anneals and transistors' drift that were built on like calculations have missed their tests against measurements.", "cell": {"atoms": "Ga28 Sn28 O98", "side_Å": 12.46, "film's_density_g/cm³": 5.95}, "site": "cell 2, site 65, an O that was chosen at random, apart from its cell's others", "charges": [{"charge": "+1", "start": {"hydrogen_is": "a hydroxyl", "hydrogen": [{"nearest_O_Å": 1.012, "next_O_Å": 1.6, "between_those_O_Å": 2.59, "nearest_O's_metals": "Ga at 1.86 Å (4 O), Sn at 2.09 Å (6 O)", "Bader_charge_e": 0.63}]}, "search": "35 relaxations at neighbouring places, 60 NEBs and 64 saddles", "hops": [{"hop": "the proton moves to another O", "saddles_on_the_way": 3, "at_the_highest": "a rearrangement on the way", "H_moves_Å": [4.21], "film's_change": {"furthest_move": "Sn by 1.02 Å", "move_over_0.5_Å": "1 Sn, 1 Ga and 1 O", "bonds_broken": "1 Ga–O and 1 Sn–O", "bonds_made": "1 Ga–O and 2 Sn–O"}, "saddle": {"its_unstable_mode_moves_most": "Sn", "hydrogen": [{"nearest_O_Å": 0.97, "next_O_Å": 2.07, "between_those_O_Å": 2.72, "nearest_O's_metals": "Ga at 1.83 Å (5 O)", "Bader_charge_e": 0.61}], "moving_O's_metals": "Ga at 1.83 Å (5 O)", "atoms_within_3.5_Å_of_the_moving_O_xyz": "O 0.00 0.00 0.00; H 0.77 -0.54 -0.24; Ga -0.20 1.57 -0.92; Ga 1.72 1.11 1.27; Sn -2.05 -1.15 -1.25; O -1.85 0.80 -1.75; O -1.04 -2.50 -0.23; O 2.70 -0.08 0.35; O 1.43 2.36 -0.26; O -1.66 -0.35 2.22; O 1.29 -0.42 2.46; O -1.30 2.65 0.21; O 0.59 1.49 -2.65; O -0.56 -1.27 -2.78; O 0.54 2.17 2.41; Ga -0.29 -0.85 3.27", "imaginary_wavenumber_cm⁻¹": 134}, "end": {"hydrogen_is": "a hydroxyl", "hydrogen": [{"nearest_O_Å": 0.994, "next_O_Å": 1.67, "between_those_O_Å": 2.6, "nearest_O's_metals": "Ga at 1.85 Å (5 O), Ga at 1.86 Å (5 O)", "Bader_charge_e": 0.66}]}, "end_over_the_start_eV": {"r²SCAN": -0.2, "HSE06": -0.19, "DD-PBE0": -0.19, "HISS": -0.18, "HSE06, relaxed": -0.18}, "barrier_eV": {"r²SCAN": 0.73, "HSE06": 0.8, "DD-PBE0": 0.82, "HISS": 0.88, "HSE06, relaxed": 0.81}, "barrier's_range_across_methods": {"eV": 0.15, "percent_of_their_mean": 19}, "zero-point_change_eV": -0.03, "rates": {"100 °C": {"prefactor_THz": 13.0, "log10_of_the_rate_per_second": {"r²SCAN": 3.3, "HSE06": 2.3, "DD-PBE0": 2.1, "HISS": 1.2, "HSE06, relaxed": 2.2}, "range_in_decades": 2.0, "H's_rate_over_D's": 0.9}, "250 °C": {"prefactor_THz": 13.0, "log10_of_the_rate_per_second": {"r²SCAN": 6.1, "HSE06": 5.4, "DD-PBE0": 5.3, "HISS": 4.7, "HSE06, relaxed": 5.4}, "range_in_decades": 1.5, "H's_rate_over_D's": 0.9}, "400 °C": {"prefactor_THz": 14.0, "log10_of_the_rate_per_second": {"r²SCAN": 7.7, "HSE06": 7.2, "DD-PBE0": 7.0, "HISS": 6.6, "HSE06, relaxed": 7.1}, "range_in_decades": 1.1, "H's_rate_over_D's": 0.9}}}, {"hop": "the proton moves to another O", "saddles_on_the_way": 3, "H_moves_Å": [3.62], "film's_change": {"furthest_move": "O by 0.68 Å", "move_over_0.5_Å": "2 O", "bonds_broken": "1 Ga–O", "bonds_made": "1 Sn–O"}, "saddle": {"its_unstable_mode_moves_most": "H", "hydrogen": [{"nearest_O_Å": 1.162, "next_O_Å": 1.32, "between_those_O_Å": 2.34, "nearest_O's_metals": "Ga at 1.88 Å (4 O), Sn at 2.17 Å (6 O), Sn at 2.43 Å (7 O)", "Bader_charge_e": 0.61}], "atoms_within_3.5_Å_of_the_moving_H_xyz": "H 0.00 0.00 0.00; O 0.81 -0.60 -0.57; O -0.16 1.16 0.61; Sn 1.60 1.40 -0.28; Ga 0.30 -1.52 -2.14; O 2.42 0.39 1.38; Sn 1.89 -1.76 1.27; O 0.69 1.90 -2.07; O 0.24 -2.81 0.67; Ga -1.59 2.04 1.36; O -1.44 -2.10 -1.58; O -1.62 0.71 2.71; O -2.96 1.52 0.21; Ga -1.50 -3.10 0.04", "imaginary_wavenumber_cm⁻¹": 955}, "end": {"hydrogen_is": "a hydroxyl", "hydrogen": [{"nearest_O_Å": 0.978, "next_O_Å": 2.02, "between_those_O_Å": 2.63, "nearest_O's_metals": "Ga at 1.95 Å (4 O), Sn at 2.20 Å (6 O)", "Bader_charge_e": 0.6}]}, "end_over_the_start_eV": {"r²SCAN": 0.89, "HSE06": 0.93, "DD-PBE0": 0.94, "HISS": 0.99, "HSE06, relaxed": 0.92}, "barrier_eV": {"r²SCAN": 1.06, "HSE06": 1.1, "DD-PBE0": 1.12, "HISS": 1.2, "HSE06, relaxed": 1.1}, "barrier's_range_across_methods": {"eV": 0.14, "percent_of_their_mean": 12}, "zero-point_change_eV": -0.12, "rates": {"100 °C": {"prefactor_THz": 710.0, "log10_of_the_rate_per_second": {"r²SCAN": 0.5, "HSE06": 0.0, "DD-PBE0": -0.3, "HISS": -1.3, "HSE06, relaxed": 0.0}, "range_in_decades": 1.9, "H's_rate_over_D's": 3.1}, "250 °C": {"prefactor_THz": 270.0, "log10_of_the_rate_per_second": {"r²SCAN": 4.2, "HSE06": 3.8, "DD-PBE0": 3.6, "HISS": 2.9, "HSE06, relaxed": 3.8}, "range_in_decades": 1.3, "H's_rate_over_D's": 2.3}, "400 °C": {"prefactor_THz": 170.0, "log10_of_the_rate_per_second": {"r²SCAN": 6.3, "HSE06": 6.0, "DD-PBE0": 5.8, "HISS": 5.3, "HSE06, relaxed": 6.0}, "range_in_decades": 1.0, "H's_rate_over_D's": 2.0}}}, {"hop": "the proton moves to another O", "saddles_on_the_way": 2, "H_moves_Å": [3.01], "film's_change": {"furthest_move": "Ga by 1.06 Å", "move_over_0.5_Å": "1 Ga and 1 Sn", "bonds_broken": "1 Ga–O and 1 Sn–O", "bonds_made": "1 Ga–O and 1 Sn–O"}, "saddle": {"its_unstable_mode_moves_most": "H", "hydrogen": [{"nearest_O_Å": 1.126, "next_O_Å": 1.31, "between_those_O_Å": 2.35, "nearest_O's_metals": "Ga at 1.83 Å (4 O), Ga at 1.87 Å (4 O)", "Bader_charge_e": 0.65}], "atoms_within_3.5_Å_of_the_moving_H_xyz": "H 0.00 0.00 0.00; O -0.50 -0.23 0.98; O 0.83 0.71 -0.71; Ga -0.22 2.11 -0.22; Ga 0.93 -0.63 2.05; O -1.75 1.08 -1.13; Ga -2.09 -0.27 1.97; Sn 2.46 0.74 -1.88; O 2.17 0.69 2.25; O 2.00 -2.03 1.54; O 2.07 -1.25 -2.17; O -1.33 2.83 1.13; O 1.25 3.06 0.90; O 3.46 -0.13 -0.19; O -2.73 -1.75 -1.27", "imaginary_wavenumber_cm⁻¹": 629}, "end": {"hydrogen_is": "a hydroxyl", "hydrogen": [{"nearest_O_Å": 0.997, "next_O_Å": 1.67, "between_those_O_Å": 2.57, "nearest_O's_metals": "Ga at 1.84 Å (4 O), Ga at 1.85 Å (4 O)", "Bader_charge_e": 0.67}]}, "end_over_the_start_eV": {"r²SCAN": 0.98, "HSE06": 0.95, "DD-PBE0": 0.95, "HISS": 0.95, "HSE06, relaxed": 0.95}, "barrier_eV": {"r²SCAN": 1.15, "HSE06": 1.12, "DD-PBE0": 1.12, "HISS": 1.14, "HSE06, relaxed": 1.12}, "barrier's_range_across_methods": {"eV": 0.04, "percent_of_their_mean": 3}, "zero-point_change_eV": -0.1, "rates": {"100 °C": {"prefactor_THz": 140.0, "log10_of_the_rate_per_second": {"r²SCAN": -1.4, "HSE06": -1.0, "DD-PBE0": -1.0, "HISS": -1.3, "HSE06, relaxed": -0.9}, "range_in_decades": 0.5, "H's_rate_over_D's": 3.1}, "250 °C": {"prefactor_THz": 59.0, "log10_of_the_rate_per_second": {"r²SCAN": 2.7, "HSE06": 3.0, "DD-PBE0": 2.9, "HISS": 2.7, "HSE06, relaxed": 3.0}, "range_in_decades": 0.3, "H's_rate_over_D's": 2.3}, "400 °C": {"prefactor_THz": 38.0, "log10_of_the_rate_per_second": {"r²SCAN": 5.0, "HSE06": 5.2, "DD-PBE0": 5.2, "HISS": 5.0, "HSE06, relaxed": 5.2}, "range_in_decades": 0.3, "H's_rate_over_D's": 1.9}}}]}, {"charge": "−1", "start": {"hydrogen_is": "H on metal", "hydrogen": [{"nearest_O_Å": 2.348, "its_metals": "Ga at 1.54 Å (4 O)", "Bader_charge_e": -0.39}]}, "search": "22 relaxations at neighbouring places, 13 NEBs and 22 saddles", "ionising": "It can give electrons to the conduction band, as it becomes a hydroxyl. In r²SCAN the lowest such way found has its top 1.09 eV over the start. That is only an upper bound, and has no rate, since the band lies well over its true edge at this k-point.", "hops": [{"hop": "H moves among the metals", "saddles_on_the_way": 1, "H_moves_Å": [1.64], "film's_change": {"furthest_move": "O by 0.96 Å", "move_over_0.5_Å": "2 O", "bonds_broken": "1 Ga–O", "bonds_made": "1 Ga–O"}, "saddle": {"its_unstable_mode_moves_most": "H", "hydrogen": [{"nearest_O_Å": 2.281, "its_metals": "Ga at 1.73 Å (4 O), Ga at 2.09 Å (4 O)", "Bader_charge_e": -0.46}], "atoms_within_3.5_Å_of_the_moving_H_xyz": "H 0.00 0.00 0.00; Ga -0.26 1.05 -1.35; Ga 0.60 -2.00 -0.13; O 1.84 0.96 -0.96; O -1.52 -0.26 -1.85; Ga 1.78 1.62 0.81; O -1.22 -2.19 0.43; O 1.48 0.31 2.14; O -2.31 0.26 1.36; O 0.28 2.72 0.80; O 0.61 -2.02 -1.97; O -1.85 2.14 -0.71; Sn -2.74 -1.02 -0.30; O 2.28 -1.73 0.72; Sn -1.66 2.24 1.29", "imaginary_wavenumber_cm⁻¹": 210}, "end": {"hydrogen_is": "H on metal", "hydrogen": [{"nearest_O_Å": 2.319, "its_metals": "Ga at 1.62 Å (4 O), Ga at 2.19 Å (4 O)", "Bader_charge_e": -0.47}]}, "end_over_the_start_eV": {"r²SCAN": 0.64, "HSE06": 0.61, "DD-PBE0": 0.62, "HISS": 0.65, "HSE06, relaxed": 0.61}, "barrier_eV": {"r²SCAN": 0.84, "HSE06": 0.84, "DD-PBE0": 0.86, "HISS": 0.95, "HSE06, relaxed": 0.85}, "barrier's_range_across_methods": {"eV": 0.12, "percent_of_their_mean": 13}, "zero-point_change_eV": -0.06, "rates": {"100 °C": {"prefactor_THz": 13.0, "log10_of_the_rate_per_second": {"r²SCAN": 1.8, "HSE06": 1.7, "DD-PBE0": 1.5, "HISS": 0.3, "HSE06, relaxed": 1.6}, "range_in_decades": 1.6, "H's_rate_over_D's": 1.5}, "250 °C": {"prefactor_THz": 8.0, "log10_of_the_rate_per_second": {"r²SCAN": 4.9, "HSE06": 4.8, "DD-PBE0": 4.6, "HISS": 3.7, "HSE06, relaxed": 4.7}, "range_in_decades": 1.1, "H's_rate_over_D's": 1.3}, "400 °C": {"prefactor_THz": 6.4, "log10_of_the_rate_per_second": {"r²SCAN": 6.5, "HSE06": 6.5, "DD-PBE0": 6.4, "HISS": 5.7, "HSE06, relaxed": 6.4}, "range_in_decades": 0.9, "H's_rate_over_D's": 1.3}}}]}], "note_on_the_runs": "A run of rough relaxations has up to four, with the time of all and the steps of the longest.", "run_times": ["rough r²SCAN relaxations of a search, in our DFT code, 16 runs (155 atoms): 173 to 1,265 s each on 4 vCPUs (AMD EPYC, Intel Xeon).", "rough r²SCAN bands, with their saddles and descents, in our DFT code, 73 runs (155 atoms): 213 to 10,937 s each on 4 vCPUs (AMD EPYC, Intel Xeon).", "r²SCAN saddle search and single point, in our DFT code, 5 runs (155 atoms): 232 to 647 s each on 8 vCPUs (AMD EPYC, Intel Xeon).", "single points in HSE06, DD-PBE0, HISS, with the search for lower states, in our DFT code, 8 runs (155 atoms): 551 to 1,209 s each on 16 vCPUs (AMD EPYC, Intel Xeon).", "HSE06 saddle search and single point, in our DFT code, 4 runs (155 atoms): 882 to 1,091 s each on 16 vCPUs (Intel Xeon).", "r²SCAN relaxation and single point, in our DFT code, 4 runs (155 atoms): 180 to 400 s each on 8 vCPUs (AMD EPYC, Intel Xeon).", "HSE06 relaxation and single point, in our DFT code, 4 runs (155 atoms): 323 to 471 s each on 16 vCPUs (AMD EPYC).", "the whole cell's rough r²SCAN force constants, by finite differences, in our DFT code, 7 runs (155 atoms): 142 to 193 s each on one H100.", "single points in r²SCAN, HSE06, DD-PBE0, HISS, with the search for lower states, in our DFT code, 2 runs (155 atoms): 42 to 58 s each on one H100."]}